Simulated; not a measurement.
{"formula": "Cd4Te3Se", "space_group": "R3m", "property": "point defect", "of": {"defect": "F on Se's site"}, "method": {"name": "HSE06 supercell at one k-point, with the atoms held where r²SCAN+rVV10 left them after a search in PBEsol, and corrected for its size", "program": "VASP 6.6.1, with our DFT code for the band gap and the permittivities, and pydefect 0.10.1 for the correction", "known_error": "Twenty donors' levels were 0.13 eV from measured ones on average, but the eight deeper than 0.1 eV were 0.3 off and the worst 1.2."}, "notes": ["Charges from +1 to −1 were calculated, in a supercell of 56 atoms whose images lie 12.0 Å apart. There, at one mean-value k-point, away from Γ, VASP relaxed nine defect structures with PBEsol, and then, with r²SCAN+rVV10, the best at each charge that the defect held. A relaxation stops, often at its first step in the second functional, once it is predicted to gain under 4 meV more in the first or 8 meV in the second, and that gain is counted. One that runs out of steps may have up to 50 meV left. The size correction (after Kumagai and Oba) uses a static permittivity of 10.5 to 10.6 by axis.", "Only the nearest neighbours are listed, so longer bonds may be left out.", "A shallow level's depth isn't the hybrid's own, since the model takes its mass and permittivity from the study in r²SCAN.", "The remaining notes are on the crystal's structure and ground state.", "Without spin–orbit coupling, a narrow gap in r²SCAN+rVV10 of a compound of Sb, Te, Hg or Tl can be too wide as well as too narrow.", "With spin–orbit coupling a gap in r²SCAN+rVV10 is usually too narrow, so it needn't be nearer the real one than the gap without."], "values": {"host_band_gap_eV": 1.19, "stable_charges": [1, 0], "transition_levels": [{"charges": "+1/0", "above_valence_band_eV": 1.18, "below_conduction_band_eV": 0.01, "kind": "shallow donor"}]}, "structure": {"cell": {"a": 4.536, "c": 44.43}, "sites": [["Cd", "3a", 0, 0, 0], ["Cd", "3a", 0, 0, 0.2473], ["Cd", "3a", 0, 0, 0.4948], ["Cd", "3a", 0, 0, 0.7424], ["Te", "3a", 0, 0, 0.184], ["Te", "3a", 0, 0, 0.4315], ["Te", "3a", 0, 0, 0.9364], ["Se", "3a", 0, 0, 0.6829]], "relaxed_in": "r²SCAN+rVV10", "starting_structure": "a calculated one from the Alexandria database"}, "ground_state": {"method": "r²SCAN+rVV10", "program": "our DFT code", "energy_above_hull_meV_per_atom": 14, "magnetic_order": "none"}, "notes_on_the_results": {"notes": ["VASP then ran HSE06 on three of the defect's structures and on the perfect cell, with the atoms held. Those are the states that were stable in r²SCAN or might become so, and the hybrid hasn't tested any other charge. The valence-band top is the perfect cell's highest level, moved by r²SCAN's step from its k-point to the true top, and the gap of 1.2 eV is HSE06's by our DFT code. These values leave out spin–orbit coupling, which narrows the ground state's gap by 0.26 eV.", "As the Fermi level rises through the gap, the defect's charge goes from +1 to 0. (+1/0) is shallow: no deeper state of its electron was found, and a hydrogen-like model with a calculated band mass of 0.12 free-electron masses binds it by roughly 0.014 eV. No negative state was found to be stable in the gap (though the crossing (+1/−1) lies only 0.14 eV inside the conduction band).", "Counting from the valence-band top, the study from r²SCAN+rVV10's energies, in the same gap, has (+1/−1) at 1.05 eV.", "At a charge of +1, it has 2 Cd at 2.20 Å, where Se had 4 Cd at 2.64 to 2.72 Å (of which 2 Cd are now 4.05 to 4.09 Å away), and lies 0.9 Å off the site, and 2 Cd atoms have moved 0.8 Å away from the defect's site.", "The remaining notes are on the crystal's structure and ground state.", "Another structure of this formula, one from the Materials Project in space group Pmm2, lies 6 meV per atom below the crystal."]}, "run_times": {"this_property": ["Our DFT code, r²SCAN single point, 2 runs (8 atoms): 11 s (49 k-points) and 16 s (128 k-points) on 4 vCPUs (AMD EPYC).", "Our DFT code, r²SCAN single point with band energies, 3 runs (8 atoms, 100 k-points): from 12 s (bands at 3 k-points) to 24 s (bands at 59 k-points) on 4 vCPUs, summing to 59 s.", "Our DFT code, HSE06 single point (8 atoms, 100 k-points): 95 s on 16 vCPUs (AMD EPYC).", "Our DFT code, r²SCAN DFPT Γ-point phonons, permittivity and Born charges with their ground state (8 atoms, 100 k-points, 675-point k-mesh for the density and further k-points of its own for the field's response): 1.9 min on 16 vCPUs (AMD EPYC).", "pydefect, finite-size charge corrections, 10 runs: 2 to 3 s each on 4 vCPUs, summing to 27 s.", "Its runs, timed or not, include those on the perfect crystal, and the semilocal search for the defect's structures."]}}